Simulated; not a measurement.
{"formula": "CdZnTeSe", "space_group": "R3m", "property": "Pockels effect", "method": {"name": "r²SCAN perturbation theory for χ⁽²⁾, the Raman tensors and the Born charges, and r²SCAN+rVV10 finite displacements for the vibrations at Γ, in a clamped cell at 0 K and at low optical frequency", "program": "The DFT code, with our own scripts for combining those by Veithen, Gonze and Ghosez's formula", "known_error": "In our tests on three crystals whose gaps in r²SCAN are under 1.5 eV, CdSe's r was 0.9 times the measured one, GaAs's 1.4 times, and CuCl's had the wrong sign."}, "notes": ["r is in Voigt's notation, with x along a and z along c. Symmetry gives the entries that aren't listed, and all change sign in the inverted crystal.", "Each largest value is over all polarisations of the light and directions of the field. The field's sense, which isn't given, is the one that makes r positive, and its parts' signs follow that.", "A field E changes the refractive index n by −n³rE/2.", "The values leave out spin–orbit coupling.", "The remaining notes are on the crystal's structure and ground state.", "Without spin–orbit coupling, a narrow gap in r²SCAN+rVV10 of a compound of Sb, Te, Hg or Tl can be too wide as well as too narrow.", "With spin–orbit coupling a gap in r²SCAN+rVV10 is usually too narrow, so it needn't be nearer the real one than the gap without."], "values": {"largest_r_pm_per_V": 5.04, "largest_n3r_pm_per_V": 95.7, "largest_n3r_over_the_permittivity_along_the_field_pm_per_V": 9.47, "of_the_largest_r": {"light_polarised": "at θ = 69° from z and φ = −30° from x", "field": "at θ = 71° from z and φ = −30° from x", "electrons_part_pm_per_V": 4.55, "ions_part_pm_per_V": 0.49, "clamped_permittivity_along_the_field": 10.1, "vibrations_that_give_most": [{"frequency_cm-1": 173, "part_pm_per_V": 0.33, "kinetic_energy": "60% on Se and 35% on Cd"}, {"frequency_cm-1": 38, "part_pm_per_V": 0.14, "kinetic_energy": "34% on Cd, 31% on Te, 18% on Zn and 16% on Se"}]}, "r_pm_per_V": {"r33": 3.86, "r22": -3.45, "r51": -2.6, "r13": -2.51}, "electrons_parts_pm_per_V": {"r33": 3.54, "r22": -3.12, "r51": -2.32, "r13": -2.33}, "ions_parts_pm_per_V": {"r33": 0.32, "r22": -0.33, "r51": -0.28, "r13": -0.19}, "refractive_indices_for_light_polarised": {"across c": 2.667, "along c": 2.671}}, "structure": {"cell": {"a": 4.308, "c": 21.078}, "sites": [["Cd", "3a", 0, 0, 0], ["Zn", "3a", 0, 0, 0.4918], ["Te", "3a", 0, 0, 0.8666], ["Se", "3a", 0, 0, 0.3761]], "relaxed_in": "r²SCAN+rVV10", "starting_structure": "a calculated one from the Alexandria database"}, "ground_state": {"method": "r²SCAN+rVV10", "program": "dft", "energy_above_hull_meV_per_atom": 32, "magnetic_order": "none"}, "notes_on_the_results": {"notes": ["The electrons' response keeps r²SCAN's own gap, which is about 1.2 eV on its k-mesh, though a mesh can miss the band edges. The cell is clamped, as above its acoustic resonances, so the part that a piezoelectric strain adds is left out.", "The product n³r is largest for about the same light and field as r.", "The ratio of n³r to the clamped permittivity along the field is largest for about the same light and field as r."]}, "run_times": {"this_property": ["r²SCAN DFPT Raman tensors and χ⁽²⁾ with their ground state (4 atoms, 6×6×6 k-mesh, 13×13×13 k-mesh for the density and further k-points of its own for the field's response): 4.3 min on 16 vCPUs (AMD EPYC).", "r²SCAN+rVV10 finite-difference Γ-point phonons with their ground state (4 atoms, 196 k-points): 38 s on 16 vCPUs (Intel Xeon).", "r²SCAN DFPT permittivity and Born charges with their ground state (4 atoms, 196 k-points, 784-point k-mesh for the density and further k-points of its own for the field's response): 2.0 min on 4 vCPUs (AMD EPYC).", "Together these used 87 vCPU-minutes."]}}